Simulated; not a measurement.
{"formula": "GdAs", "space_group": "Fm-3m", "property": "relaxed structure and ground state", "method": {"name": "r²SCANh", "program": "dft", "in_general": "The crystal is relaxed with density functional theory in a plane-wave PAW code, using r²SCANh, a hybrid of r²SCAN with a tenth of exact exchange, with spin. DFT starts from a learned potential's guess (PET-MAD or PET-OMat) where that lies near the starting structure, and from the starting structure too where the guess goes far. A few collinear magnetic orders are tried wherever a moment survives, and the relaxation keeps the starting symmetry unless such an order lowers it. All this is at 0 K, for perfectly ordered crystals, without zero-point energy, spin–orbit coupling, a Hubbard U or long-range dispersion forces. Here r²SCAN relaxes each crystal first and searches its magnetic orders. r²SCANh then relaxes it again on a coarser k-mesh, and its energy is corrected to the usual mesh by the change that r²SCAN shows between the two. That leaves an error of about 2 meV per atom in an insulator, and up to 20 in a metal. Where both functionals give a crystal no moments and a gap of over 0.15 eV, and r²SCAN shows that the coarser mesh displaces its structure, that is corrected in the same way."}, "notes": ["r²SCANh began from r²SCAN's result, and ran on a coarser k-mesh. Its energy is corrected to the usual mesh by the change that r²SCAN shows between the two, which in a metal leaves it uncertain by 5 to 20 meV per atom."], "caution": "Some of these results are doubtful; see the notes after them.", "structure": {"cell": {"a": 5.891}, "sites": [["Gd", "4a", 0, 0, 0], ["As", "4b", 0.5, 0.5, 0.5]], "relaxed_in": "r²SCANh", "starting_structure": "a measured one from the Crystallography Open Database", "before_relaxation": {"space_group": "Fm-3m", "cell": {"a": 5.854}, "sites": [["Gd", "4a", 0, 0, 0], ["As", "4b", 0.5, 0.5, 0.5]]}}, "values": {"volume_Å3_per_atom": 25.56, "density_g_per_cm3": 7.54, "formation_energy_eV_per_atom": -1.776, "magnetic_order": "antiferromagnetic", "net_spin_moment_μB_per_formula_unit": 0.0, "largest_atomic_spin_moment_μB": 7.06}, "measured": ["Measured at an unlisted temperature: a = 5.854 Å (Wyckoff, Crystal Structures, volume 1, 1963; COD 9008637). The relaxed volume is 1.9% larger."], "notes_on_the_results": {"notes": ["Relaxed GdAs: space group Fm-3m, 2 atoms in the primitive cell, 25.56 Å³ per atom, 7.54 g/cm³", "Neighbours: Gd has 6 As at 2.95 Å [GdAs₆ octahedron]. As has 6 Gd at 2.95 Å.", "Formation energy: −1.776 eV per atom, from ferromagnetic hcp Gd (space group P6_3/mmc) and grey As (space group R-3m).", "Magnetism: antiferromagnetic, with no net moment. Spins are opposed in half of the Gd–Gd pairs at 4.17 Å and in all at 5.89 Å. The spins form alternating (111) layers, 3.4 Å apart. The moments within atomic spheres, whose radii are about 0.4 of each atom's shortest bond and so grow with it, are Gd ±7.06 μB. r²SCAN searched the magnetic orders from four collinear starts, and its best with opposed spins was then relaxed in r²SCANh, as were parallel spins. In r²SCANh it lies 6.0 meV per Gd below them, give or take 40 on these k-meshes, which is too little to rank them. In r²SCAN itself, the best order with opposed spins lies 4.0 meV per Gd below parallel spins.", "r²SCAN had relaxed the crystal to 25.51 Å³ per atom.", "Band gap (r²SCANh): not settled. The run ends with no gap, but an unscreened hybrid keeps a slight overlap of bands that its start had, so a gap of a few tenths of an eV isn't ruled out."]}, "run_times": {"this_calculation": ["r²SCAN single point, 10 runs (spin-polarised): from 3 s (2 atoms, 6×6×6 k-mesh) to 11 s (8 atoms, 432 k-points, light settings) on 4 vCPUs (AMD EPYC), summing to 64 s.", "r²SCAN single point (4 atoms, 2,048 k-points, spin-polarised): 7 s on 16 vCPUs (AMD EPYC).", "r²SCAN relaxation, 2 runs (2 atoms, spin-polarised): 7 s (12×12×12 k-mesh, 4 steps) and 9 s (16×16×16 k-mesh, 2 steps) on 4 vCPUs (AMD EPYC).", "r²SCAN relaxation (4 atoms, 2,048 k-points, spin-polarised, 4 steps): 22 s on 16 vCPUs (AMD EPYC).", "r²SCANh single point, 4 runs (spin-polarised): from 68 s (2 atoms, 10×10×10 k-mesh) to 5.3 min (4 atoms, 500 k-points) on 16 vCPUs, summing to 10 min.", "PBEsol+U single point, 4 runs (spin-polarised): from 4 s (4 atoms, 36 k-points) to 4 s (2 atoms, 4×4×4 k-mesh) on 4 vCPUs (AMD EPYC), summing to 16 s.", "PBEsol+U search for the lowest filling of the orbitals, 2 runs (spin-polarised, light settings): 3 s (4 atoms, 36 k-points) and 3 s (2 atoms, 4×4×4 k-mesh) on 4 vCPUs (AMD EPYC).", "r²SCANh relaxation, 2 runs (spin-polarised, 4 steps): 2.0 min (2 atoms, 10×10×10 k-mesh) and 6.4 min (4 atoms, 500 k-points) on 16 vCPUs (AMD EPYC).", "Together these used 5.1 vCPU-hours."]}}